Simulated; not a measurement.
{"property": "capture of carriers at a defect's level", "host": "silicon", "formula": "Si", "space_group": "Fd-3m", "defect": "Au on a site of Si next to an interstitial Li", "symbol": "Au_Si–Li_i", "level": "(+1/0)", "series": ["Capture at the levels of Au_Si–Li_i in silicon", "Capture at the (+1/0) level of Au_Si in silicon, alone and with a neighbouring defect", "Capture at the (+1/0) level of Li_i in silicon, alone and with a neighbouring defect"], "method": "Every value is calculated by DFT, and not measured, in our plane-wave PAW DFT code. Each is under its method's name: the screened hybrid HSE06; DD-r²SCAN, which is r²SCAN with a share of 1/ε∞ = 0.089 of unscreened exact exchange; the middle-range hybrid HISS; or plain r²SCAN, whose gap is too narrow. The cell has 216 sites, on r²SCAN's lattice, with a shifted 2×2×2 k-mesh and smooth cutoffs centred on 330 eV (HSE06 and HISS) and 420 eV (DD-r²SCAN and r²SCAN). Each charge's start came from a search of many sites, shapes and spins in r²SCAN and HSE06, on an earlier build. HSE06 relaxed those starts. To find two states that a downhill path joins, one charge's structure is then given the other charge and relaxed. Each method relaxed both states at those spins, and followed each along the line through the minima, with closed shells kept unpolarised. Lower electronic states were searched for at both minima's structures, and not at the other points. The points take a looser SCF tolerance than the default, which moved a test's energy by under 0.2 meV. Where the carrier leaves its orbital on the defect, the difference of the two curves is extended as a straight line. Levels have Kumagai and Oba's correction (Phys. Rev. B 89, 195205), and count from that method's own band edges. Cross-sections follow Alkauskas, Yan and Van de Walle (Phys. Rev. B 90, 075202), on each method's anharmonic curves. All take HSE06's electron–phonon coupling with the bands within 26 meV of the edge, uncorrected for the cell's charge, and a point charge's Sommerfeld factor at HSE06's harmonic mean mass. That analysis is by our own code. There is no spin–orbit coupling, dispersion term, vibrational entropy or narrowing of the gap by vibrations.", "lab_check": {"result": "This kind missed most of the marks that were set before it was compared with measurements. Only its levels passed. The figures are HSE06's, mostly for Si, Ge and GaN, and no gate oxide or silicon nitride was checked.", "levels": "Passed in HSE06 and DD-r²SCAN, and missed in the other two. 55 of 57 were found, and missed by 0.13 eV on average (10% of the gap), and by up to 0.67. DD-r²SCAN's missed by 0.13, HISS's by 0.18 and r²SCAN's by 0.28. Differences within a host missed by 0.14 eV, which is 90% of their mean size, though those over 0.2 eV had the right sign in 93% of pairs. The only three in oxides (Ga₂O₃ and ZnO) were all about 0.4 eV too shallow (34 to 71% of their depth). HSE06's gaps of GaN and AlN are 8% too narrow, and the other hybrids' 5 to 16% too wide. Oxides' gaps may be further off.", "relaxation_energies": "Missed. 20 were too large by 0.17 eV on average (53% of the measured mean), as an offset and not a factor, and the other hybrids' were larger still. In GaN about 0.07 eV of that comes from how the measured ones are defined. Changes within a host were good to 28%, and those over 0.1 eV had the right sign in 96% of pairs. Ten phonon energies were 37% too low, largely as they leave out the ions beyond the cell.", "light": "Missed. All 16 energies were too low, by 0.45 eV on average (17%; DD-r²SCAN's missed by 12% and HISS's by 11%) and by up to 1.3 in ZnO, though changes over 0.2 eV within a host all had the right sign. Ten widths in GaN were within 11% on average, but their order was unreliable.", "cross_sections": "Missed badly. 30 of 44 got a value. The 16 that release under three times their relaxation energy were off by a median factor of 10, and by up to 10⁵. The other 14 were off by a median factor of about 6,000, and by up to 10¹⁰ or more, nearly all too low, as were all 7 at attractive centres.", "barriers": "Missed. The cross-sections' own had a value for only 11, which missed by 0.02 eV on average, or as much as their size. Of the 16 classical barriers on the curves, 8 were under 0.1 eV, and the rest were 0.12 to 2.3 eV. So a high barrier or a small cross-section here doesn't show that the real capture is slow."}, "known_error": "A random sample, of 69 levels of 25 defects, was repeated in HSE06 in a cell about twice as large, at one k-point. In gaps over 2 eV the levels moved by 0.3% of the gap on average, the relaxation energies by 1.5% of their mean and the barriers by 5% of theirs. In narrower gaps those were 1.3%, 7% and 27%, the last mostly in a few cases. Cross-sections typically moved under twofold, but at worst by over 10⁵ (in Ge). By the later, fuller set of those repeats, about one in nine distances between the minima, and one in seven Huang–Rhys factors, moved by 10% or more. Searching 26 crossings in all coordinates changed their barriers by about 20% of their mean, and lowered 5 by over 0.1 eV. In a small cell, VASP's HSE06 repeated 172 sums of the two relaxation energies to 0.3% of their mean in the wider gaps, and to 0.5% in the narrower. In one more it ended in another electronic state, and was 55% higher. A barrier that rests on an extended curve is rough. Searching 61 defects again, with three times the random moves, found a lower state at 7 of their 183 stable charges (4%).", "definitions": "Q is the mass-weighted distance along the straight line from the higher charge's minimum (x = 0) to the lower's (x = 1). A charge's relaxation energy is its energy at the other's structure above its own minimum. Its phonon energy is from the cell's curvature along Q about that minimum, and its Huang–Rhys factor counts the phonons in its relaxation. A barrier on the curves is the least classical energy at which the two states meet, with the carrier at its band's edge. Tunnelling or a crossing off the line can make a real activation energy far lower, and a repulsive centre's field adds to it. Marcus's is (released − λ)²/4λ, for the mean relaxation energy λ, where the two are within twofold. A capture is inverted if it releases more than the final charge's relaxation energy. Light's energies are vertical ones, between the level and that band's edge. They're given where they lie in the gap and both charges keep the carrier on the defect, and don't show that it glows. A width is at half height, for a Gaussian. It takes one vibration along the line for all those in the cell, and so is narrower than they would give wherever soft and stiff ones both take part. A cross-section is for direct capture by many phonons alone, into one final structure, and is the coefficient over √(3kT/m), with the density-of-states mass. It leaves out capture through excited or hydrogen-like states, other vibrations, Auger capture and light, so a real one can be far larger. The carrier is taken to be in its band, though many oxides trap holes by themselves. A host's atom between the sites, with an empty site beside it, has sometimes just swung aside by about 1 Å, with its bonds whole. A small v is a vacancy.", "notes_with_values_in_HSE06_unless_they_name_another_method": ["Some of these results are doubtful; see the notes after them."], "band_gap_eV": {"HSE06": 1.14, "DD-r²SCAN": 1.15, "HISS": 1.42, "r²SCAN": 0.77}, "level_above_valence_band_eV": {"HSE06": 0.25, "DD-r²SCAN": 0.25, "HISS": 0.39, "r²SCAN": 0.09}, "distance_between_the_minima_u½Å": {"HSE06": 1.15, "DD-r²SCAN": 1.1, "HISS": 1.14, "r²SCAN": 1.0}, "longest_move_of_an_atom_Å": {"HSE06": 0.06, "DD-r²SCAN": 0.06, "HISS": 0.06, "r²SCAN": 0.05}, "states": [{"charge": 1, "net_spin_μB": 3, "structure_in_HSE06": "One Li lies between the sites, with 9 Si at 2.45 to 2.77 Å and 1 Au at 2.47 Å. One Au lies on a 4-fold site of Si, with 4 Si at 2.42 to 2.47 Å and 1 Li at 2.47 Å. Those two atoms are 2.47 Å apart.", "relaxation_energy_eV": {"HSE06": 0.09, "DD-r²SCAN": 0.09, "HISS": 0.11, "r²SCAN": 0.07}, "phonon_energy_meV": {"HSE06": 24, "DD-r²SCAN": 25, "HISS": 26, "r²SCAN": 24}, "Huang_Rhys_factor": {"HSE06": 3.9, "DD-r²SCAN": 3.6, "HISS": 4.2, "r²SCAN": 2.9}}, {"charge": 0, "net_spin_μB": 2, "structure_in_HSE06": "One Li lies between the sites, with 9 Si at 2.47 to 2.76 Å and 1 Au at 2.48 Å. One Au lies on a 4-fold site of Si, with 4 Si at 2.37 to 2.46 Å and 1 Li at 2.48 Å. Those two atoms are 2.48 Å apart.", "relaxation_energy_eV": {"HSE06": 0.1, "DD-r²SCAN": 0.09, "HISS": 0.12, "r²SCAN": 0.07}, "phonon_energy_meV": {"HSE06": 25, "DD-r²SCAN": 25, "HISS": 27, "r²SCAN": 25}, "Huang_Rhys_factor": {"HSE06": 3.9, "DD-r²SCAN": 3.6, "HISS": 4.2, "r²SCAN": 2.8}}], "electron_capture": {"reaction": "Au_Si–Li_i(+1) + e⁻ → Au_Si–Li_i(0)", "centre": "attractive", "energy_released_eV": {"HSE06": 0.89, "DD-r²SCAN": 0.9, "HISS": 1.03, "r²SCAN": 0.68}, "barrier_rests_on_an_extended_curve_in": "HSE06, DD-r²SCAN, HISS and r²SCAN", "barrier_on_the_curves_eV": {"HSE06": 1.51, "DD-r²SCAN": 1.64, "HISS": 1.8, "r²SCAN": 1.32}, "Marcus's_barrier_eV": {"HSE06": 1.64, "DD-r²SCAN": 1.82, "HISS": 1.85, "r²SCAN": 1.33}, "emitted_light_eV": {"HSE06": 0.79, "DD-r²SCAN": 0.8, "HISS": 0.91, "r²SCAN": 0.61}, "its_width_at_0_K_eV": {"HSE06": 0.12, "DD-r²SCAN": 0.11, "HISS": 0.13, "r²SCAN": 0.1}, "absorbed_light_that_frees_the_carrier_eV": {"HSE06": 0.99, "DD-r²SCAN": 0.98, "HISS": 1.14, "r²SCAN": 0.75}, "doubts_on_the_cross_section": "In HSE06 the capture releases over three times its relaxation energy, where one vibration gives far too little, and other routes usually take over. An attractive centre often captures much faster through its hydrogen-like states.", "direct_multiphonon_cross_section_at_300_K_cm²": {"HSE06": "under 1e-24", "DD-r²SCAN": "under 1e-24", "HISS": "under 1e-24", "r²SCAN": "under 1e-24"}, "in_HSE06": {"coupling_eV_per_u½Å": 0.0034, "coupling_taken_at": "Au_Si–Li_i(0)", "Sommerfeld_factor_at_300_K": 7.4}}, "hole_capture": {"reaction": "Au_Si–Li_i(0) + h⁺ → Au_Si–Li_i(+1)", "centre": "neutral", "energy_released_eV": {"HSE06": 0.25, "DD-r²SCAN": 0.25, "HISS": 0.39, "r²SCAN": 0.09}, "barrier_rests_on_an_extended_curve_in": "HISS and r²SCAN", "barrier_on_the_curves_eV": {"HSE06": 0.07, "DD-r²SCAN": 0.09, "HISS": 0.21, "r²SCAN": 0.0}, "Marcus's_barrier_eV": {"HSE06": 0.06, "DD-r²SCAN": 0.07, "HISS": 0.17, "r²SCAN": 0.0}, "emitted_light_eV": {"HSE06": 0.15, "DD-r²SCAN": 0.17, "HISS": 0.28}, "its_width_at_0_K_eV": {"HSE06": 0.11, "DD-r²SCAN": 0.11, "HISS": 0.13}, "absorbed_light_that_frees_the_carrier_eV": {"HSE06": 0.35, "DD-r²SCAN": 0.34, "HISS": 0.51, "r²SCAN": 0.16}, "direct_multiphonon_cross_section_at_300_K_cm²": {"HSE06": 5.5e-15, "DD-r²SCAN": 3.4e-15, "HISS": 2.3e-16, "r²SCAN": 1.8e-14}, "its_range_among_the_hybrids_in_decades": 1.4, "in_HSE06": {"coupling_eV_per_u½Å": 0.029, "coupling_taken_at": "Au_Si–Li_i(+1)", "Sommerfeld_factor_at_300_K": 1.0, "coefficient_at_300_K_cm³_per_s": 8.5e-08, "cross_section_cm²": {"150 K": 3.4e-15, "450 K": 7.2e-15}, "its_activation_energy_near_300_K_eV": 0.02}}, "agreement_between_methods": {"the_level_lies": {"in the gap's lower half": "HSE06, DD-r²SCAN, HISS and r²SCAN"}, "the_lower_barrier_on_the_curves_is": {"the hole's": "HSE06, DD-r²SCAN, HISS and r²SCAN"}, "the_electron's_capture_is": {"inverted": "HSE06, DD-r²SCAN, HISS and r²SCAN"}, "the_hole's_capture_is": {"inverted": "HSE06, DD-r²SCAN, HISS and r²SCAN"}, "range_of_λ_among_the_hybrids_as_percent_of_its_mean": 24}, "atoms_in_HSE06": {"orbital_that_takes_the_carrier": "By Löwdin's projections at x = 0.5 and one k-point, which can make like atoms differ, it has 32% on Si1 (mostly p), 7% on Au1 (mostly d) and 6% on Si6 (mostly p), and 10% on the half of the atoms that is furthest from the defect.", "bonds_and_near_distances_that_change_most_Å_from_+1_to_0": ["Si6–Li1 2.773 → 2.702", "Si5–Li1 2.773 → 2.710", "Si1–Au1 2.421 → 2.366", "Si7–Li1 2.772 → 2.720", "Si4–Si6 2.381 → 2.357", "Si12–Si11 2.359 → 2.335"], "columns": "atom | place at x = 0, in Å from the defect's middle | move to x = 1, in Å | moments at x = 0 and 1, in μB", "nearest_atoms": ["Au1 | 0.71 0.71 -0.71 | 0.02 0.00 -0.01 | 0.55 0.39", "Li1 | -0.71 -0.71 0.71 | 0.01 0.00 -0.01 | 0.04 0.02", "Si1 | 2.11 2.11 -2.11 | -0.03 -0.01 0.02 | 0.24 0.03", "Si2 | -2.13 0.70 2.13 | -0.01 0.00 0.01 | 0.05 0.02", "Si3 | -2.13 -2.13 -0.70 | -0.01 -0.01 0.00 | 0.05 0.02", "Si4 | 0.70 -2.13 2.13 | 0.00 -0.02 0.02 | 0.05 0.02", "Si5 | -0.75 -0.75 -2.06 | 0.00 -0.01 0.06 | 0.24 0.21", "Si6 | 2.06 -0.75 0.75 | -0.06 -0.01 0.01 | 0.24 0.20", "Si7 | -0.75 2.06 0.75 | 0.01 -0.05 0.00 | 0.24 0.21", "Si8 | -0.71 -0.71 3.46 | -0.01 -0.01 0.01 | 0.01 0.00", "Si9 | -3.46 -0.71 0.71 | 0.00 -0.01 0.01 | 0.01 0.00", "Si10 | -0.71 -3.46 0.71 | -0.01 -0.01 0.01 | 0.01 0.00", "Si11 | 0.64 3.40 -3.40 | 0.04 0.02 -0.02 | 0.05 0.02", "Si12 | 2.02 4.75 -4.75 | 0.00 0.02 -0.02 | 0.04 0.00"]}, "curves_in_HSE06": {"columns": "x | Q in u½Å | the cell's energy in eV above its own minimum, of Au_Si–Li_i(+1) | of Au_Si–Li_i(0). Brackets mark a point that the curve leaves out, as one charge's electrons are changing their state there or before it, and a dash one that wasn't obtained.", "points": ["-5.45 | -6.29 | 2.577 | –", "-3.93 | -4.54 | 1.388 | –", "-2.54 | -2.94 | 0.593 | –", "-1.22 | -1.40 | 0.138 | (0.424)", "0.00 | 0.00 | 0.000 | 0.098", "0.25 | 0.29 | 0.006 | 0.055", "0.50 | 0.58 | 0.024 | 0.025", "0.75 | 0.87 | 0.053 | 0.006", "1.00 | 1.15 | 0.095 | 0.000", "2.18 | 2.52 | 0.451 | 0.144", "3.40 | 3.93 | (1.048) | 0.608", "4.61 | 5.33 | – | 1.408", "5.87 | 6.77 | – | 2.609"]}, "host_crystal": {"primitive_cell_Å": ["0.0000 2.7221 -2.7221", "-2.7221 -2.7221 0.0000", "0.0000 2.7221 2.7221"], "supercell_matrix": [[-3, -6, -3], [-3, 0, 3], [-3, 0, -3]], "nearest_image_Å": 16.3, "means_over_directions_in_HSE06": {"optical_permittivity": 11.22, "static_permittivity": 11.2}, "masses_of_one_band_and_valley_in_HSE06": {"electron": {"density_of_states": 0.32, "harmonic_mean": 0.26}, "hole": {"density_of_states": 0.57, "harmonic_mean": 0.22}}}, "notes_on_the_results": {"notes_with_values_in_HSE06_unless_they_name_another_method": ["Au_Si–Li_i(+1) has parallel spins that are shared among several atoms, which a hybrid's single determinant may favour too much.", "In the search for starts Au_Si–Li_i(+1) had another spin within 0.1 eV, so its spin is undecided.", "In r²SCAN the search's lowest Au_Si–Li_i(+1) had a net spin of 1 μB, but that method's values here are at HSE06's spin.", "At the other charge's structure Au_Si–Li_i(+1) has a lower electronic state than the one whose values are given: by 0.05 eV in r²SCAN (net spin 1 μB).", "Au_Si–Li_i(0) has parallel spins that are shared among several atoms, which a hybrid's single determinant may favour too much.", "In the search for starts Au_Si–Li_i(0) had another spin within 0.1 eV, so its spin is undecided."]}, "run_times": ["HSE06 relaxation and search for lower electronic states in our DFT code, 3 runs (217 atoms): 35 to 41 s each on one H100.", "HSE06 in our DFT code: both charges' relaxations, the points of both curves, and the searches for lower electronic states (217 atoms): 375 s on one H100.", "HSE06 relaxation of the perfect supercell, and band edges in the primitive cell, in our DFT code (216 atoms): 14 s on one H100.", "HSE06 electron–phonon couplings with the band edges in our DFT code (217 atoms): 332 s on one H100.", "DD-r²SCAN in our DFT code: both charges' relaxations, the points of both curves, and the searches for lower electronic states (217 atoms): 740 s on one H100.", "DD-r²SCAN relaxation of the perfect supercell, and band edges in the primitive cell, in our DFT code (216 atoms): 18 s on one H100.", "HISS in our DFT code: both charges' relaxations, the points of both curves, and the searches for lower electronic states (217 atoms): 479 s on one H100.", "HISS relaxation of the perfect supercell, and band edges in the primitive cell, in our DFT code (216 atoms): 37 s on one H200.", "r²SCAN in our DFT code: both charges' relaxations, the points of both curves, and the searches for lower electronic states (217 atoms): 4,326 s on 32 vCPUs (AMD EPYC 9755).", "r²SCAN relaxation of the perfect supercell, and band edges in the primitive cell, in our DFT code (216 atoms): 38 s on 32 vCPUs (AMD EPYC)."]}